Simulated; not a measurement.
{"formula": "La2Mg4NiAg", "space_group": "Amm2", "property": "orbital make-up of the electronic states", "method": {"name": "r²SCAN, with Löwdin's projections of the states", "program": "our DFT code", "known_error": "In our tests on 61 crystals, our DFT code and VASP agreed within 0.05 eV on a centre and 1 point on a share nine times in ten, but another choice of orbitals often changes a share by 10 to 60% of itself, and typically moves a centre by 0.1 eV, or by 0.3 for an early metal's d and 0.7 for a metal's p."}, "notes": ["Our DFT code projects the states on free atoms' orbitals, made orthogonal by Löwdin's method, and our own script averages over energy, so counts and shares are approximate.", "A shell's centre is the mean energy of the middle 80% of its filled states, over all its element's atoms, and its marks are the means around their 10% and 90% points. Its count includes its share of the bonds, so a formally empty shell has one too.", "Energies are from the Fermi level, and states are counted down to −12 eV, or −17 for La 5d. A shell may have gaps between its marks, so its centre is a mean and needn't be a level. Weight in a distant band can pull a mark far out, and the centre too.", "Densities of states are of both spins, and are converged to about 5%, except beside narrow peaks and in dips. Those at the Fermi level are averaged over about 0.1 eV, so beside a steep edge they take in its tail.", "The rest of the states lies in shells that aren't named, such as most elements' outer s, or in no orbital, as between the atoms. Most metals' empty p shells aren't projected on, so their neighbours' counts and shares take in part of that weight.", "The d shell of La is wide enough to take in part of the neighbours' states, so its weight in the filled states and at the Fermi level can be too high.", "The f shell of La is empty in the free atom, so its count is mixed in from other states, and its weight in the filled states and at the Fermi level depends much on the projection."], "structure": {"cell": {"a": 8.177, "b": 4.534, "c": 10.314}, "sites": [["La", "2a", 0, 0, 0], ["La", "2b", 0.5, 0, 0.1061], ["Mg", "4c", 0.1851, 0, 0.7042], ["Mg", "4c", 0.2926, 0, 0.3931], ["Ni", "2a", 0, 0, 0.2597], ["Ag", "2b", 0.5, 0, 0.8187]], "relaxed_in": "r²SCAN", "starting_structure": "a calculated one from the Open Quantum Materials Database"}, "values": {"filled_shells": {"La 5d": {"electrons_per_atom": 2.8, "centre_eV": -1.61, "lower_mark_eV": -4.0, "upper_mark_eV": -0.3}, "La 4f": {"electrons_per_atom": 0.2, "centre_eV": -1.14, "lower_mark_eV": -3.5, "upper_mark_eV": -0.2}, "Ni 3d": {"electrons_per_atom": 9.0, "centre_eV": -1.63, "lower_mark_eV": -2.1, "upper_mark_eV": -1.0}, "Ag 4d": {"electrons_per_atom": 9.8, "centre_eV": -5.58, "lower_mark_eV": -5.7, "upper_mark_eV": -5.3}}, "states_at_the_fermi_level_per_eV_per_atom": 0.49, "mean_states_per_eV_per_atom_in_ranges_from_the_fermi_level": {"−1.5 to 0 eV": 0.71, "−0.3 to 0 eV": 0.55, "0 to 0.3 eV": 0.52, "0 to 1.5 eV": 0.74}, "shares_at_the_fermi_level_percent": {"La 5d": 50, "Ni 3d": 8, "La 4f": 4, "Ag 4d": 1, "the rest": 37}, "states_at_the_fermi_level_per_eV_per_atom_of_its_element": {"La 5d": 0.98, "La 4f": 0.08, "Ni 3d": 0.31, "Ag 4d": 0.026}}, "ground_state": {"method": "r²SCAN", "program": "our DFT code", "energy_above_hull_meV_per_atom": 9, "magnetic_order": "none"}, "notes_on_the_results": {"notes": ["Within 1.5 eV of the Fermi level the density of states, per eV and atom and averaged over about 0.1 eV, is highest (1.64) at the lower end of that range. Within 1.5 eV of the Fermi level it is lowest (0.35) at +1.00 eV."]}, "run_times": {"this_property": ["Our DFT code, r²SCAN single point with density of states (8 atoms, 405 k-points, 2,048-point k-mesh for the density of states): 46 s on 16 vCPUs (AMD EPYC)."]}}